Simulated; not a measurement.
{"formula": "Cr5Rh6Cu", "space_group": "Immm", "property": "plasma frequency and Fermi velocity", "method": {"name": "r²SCAN", "program": "The DFT code and BoltzTraP2 26.3.1", "known_error": "In our tests on 28 metals, its plasma frequencies missed the measured ones by 13% in the median and were mostly too high, most of all in the magnets Fe and FeSn, at 1.7 and 2.6 times the measured."}, "notes": ["BoltzTraP2 interpolated the bands from 15096 irreducible k-points. The sums over the Fermi surface are at 300 K, without spin–orbit coupling. The plasma frequency is Drude's, unscreened. All electrons are taken to have one mean free path λ, which isn't calculated. Correlations that make electrons heavier are left out.", "These are the figures of the magnetic order that is given, and can change much with that order.", "The remaining notes are on the crystal's structure and ground state.", "r²SCAN puts the magnetic metals Cr, Fe and Co too low in energy beside many of their compounds, so one that has been made can seem unstable, most of all where that element is among its competing phases.", "r²SCAN can give a metal moments that are too large, or that the real one lacks, and can choose the wrong order.", "r²SCAN's large moments on Cr made several metals' volumes over 5% too large in our tests."], "structure": {"cell": {"a": 3.85, "b": 7.245, "c": 11.546}, "sites": [["Cr", "2a", 0, 0, 0], ["Cr", "4i", 0, 0, 0.3312], ["Cr", "4j", 0.5, 0, 0.1637], ["Rh", "4h", 0, 0.2448, 0.5], ["Rh", "8l", 0, 0.2528, 0.1657], ["Cu", "2d", 0.5, 0, 0.5]], "relaxed_in": "r²SCAN", "starting_structure": "a calculated one from the Alexandria database"}, "values": {"plasma_frequency_eV": 3.25, "rms_fermi_velocity_1e5_m_per_s": 2.5, "resistivity_times_mean_free_path_1e-16_ohm_m2": 13.1, "lowest_plasma_frequency_eV": 2.95, "highest_plasma_frequency_eV": 3.46, "resistivity_times_mean_free_path_along_best_axis_1e-16_ohm_m2": 11.8, "resistivity_times_mean_free_path_along_worst_axis_1e-16_ohm_m2": 16.3}, "ground_state": {"method": "r²SCAN", "program": "dft", "energy_above_hull_meV_per_atom": 25, "magnetic_order": "antiferromagnetic"}, "notes_on_the_results": {"notes": ["The plasma frequency is 3.46 eV along a, 3.31 along b and 2.95 along c, with a root mean square of 3.25. On their own k-mesh, these sums have 0.86 states per eV and atom at the Fermi level.", "The resistivity times λ is 11.8 × 10⁻¹⁶ Ω m² along b, 12.0 along a and 16.3 along c, with a harmonic mean of 13.1."]}, "run_times": {"this_property": ["r²SCAN single point with band energies, 119 runs (24 atoms, 270 k-points, spin-polarised): from 38 s (bands at 50 k-points) to 5.6 min (bands at 228 k-points) on 16 vCPUs, summing to 4.5 h.", "BoltzTraP2, band interpolation and Boltzmann transport, 5 runs (24 atoms, 38 bands): from 5 s (50 irreducible k-points) to 48 s (1,998 irreducible k-points) on 4 vCPUs (AMD EPYC), summing to 85 s.", "BoltzTraP2, band interpolation and Boltzmann transport, 2 runs (24 atoms, 38 bands): 2.0 min (5,421 irreducible k-points) and 19 min (15,096 irreducible k-points) on 32 vCPUs.", "Together these used 83 vCPU-hours."]}}